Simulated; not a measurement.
{"formula": "SiO2", "space_group": "P3_221", "property": "point defect", "of": {"defect": "interstitial Al"}, "method": {"name": "r²SCAN supercell at one k-point, searched from several starting structures in PBEsol, corrected for its size, and set against HSE06's band edges", "program": "VASP 6.6.1, with our DFT code for the band edges and the permittivity, and pydefect 0.10.1 for the correction", "known_error": "This sort of defect wasn't checked systematically, but donors' levels deeper than 0.1 eV were 0.4 eV from measured ones on average, and anion vacancies' 0.6 eV; formation energies were 0.5 eV off for Schottky and Frenkel pairs, nearly all in halides, and a like calculation of neutral oxygen vacancies was 0.8 eV off."}, "notes": ["Charges from +3 to −3 were calculated, in a supercell of 72 atoms whose images lie 9.8 Å apart. There, at one mean-value k-point, away from Γ, VASP relaxed 26 defect structures with PBEsol, and then, with r²SCAN, the best at each charge that the defect held. A relaxation stops, often at its first step in the second functional, once it is predicted to gain under 4 meV more in the first or 8 meV in the second, and that gain is counted. One that runs out of steps may have up to 50 meV left. The size correction (after Kumagai and Oba) uses a static permittivity of 4.4 to 4.6 by axis.", "Each charge's spin was chosen at a k-point that splits degenerate levels, and in PBEsol unless another came close there, so a higher one may be the true one. Only its likeliest places were calculated, so a lower one may have been missed. Only the nearest neighbours are listed, so longer bonds may be left out.", "The remaining notes are on the crystal's structure and ground state.", "The gap in r²SCAN is typically 20 to 30% too narrow, by our tests."], "caution": "Some of these results are doubtful; see the notes after them.", "values": {"stable_charges": null, "transition_levels": null, "formation_energy_with_fermi_level_at_valence_band_top_eV": null, "formation_energy_with_fermi_level_in_mid_gap_eV": null}, "structure": {"cell": {"a": 4.923, "c": 5.418}, "sites": [["Si", "3a", 0.4693, 0, "2/3"], ["O", "6c", 0.1448, 0.7315, 0.5483]], "relaxed_in": "r²SCAN", "starting_structure": "a measured one from the Crystallography Open Database"}, "ground_state": {"method": "r²SCAN", "program": "our DFT code", "energy_above_hull_meV_per_atom": 0, "magnetic_order": "none"}, "notes_on_the_results": {"notes": ["The band edges are HSE06's, by our DFT code, 7.8 eV apart. Aligned by the mean electrostatic potential, HSE06's valence-band top lies 0.88 eV below r²SCAN's, and its conduction-band bottom 0.30 eV above r²SCAN's, whose gap is 6.60 eV with the supercell's settings. Unless it is said below, a deep level stays put while those edges move, so its depth changes by that edge's shift.", "The defect's levels aren't settled, since at a charge of −1 and −3 the whole cell rearranged. Started from the same rearrangement, the perfect supercell gains nothing that matters in PBEsol, so the rearrangement is the defect's own, and reaches too far for this cell.", "The study goes on without counting those runs of the defect, so none of the numbers below is settled. As the Fermi level rises through the gap, the defect's charge goes from +3 to +1, then 0, then −1. (+3/+1) lies 3.61 eV above the valence-band top and 4.17 eV below the conduction-band bottom. It takes more than one electron at once (negative U), and there the charge +2 lies 0.17 eV higher. (+1/0) lies 5.82 eV above the valence-band top and 1.96 eV below the conduction-band bottom. (0/−1) lies 7.02 eV above the valence-band top and 0.76 eV below the conduction-band bottom.", "At a charge of +3, it has 4 O at 1.80 Å. At a charge of +1, it has 4 O at 1.65 to 1.91 Å, and one Si atom has moved 1.4 Å away from it. At a charge of 0, with one unpaired electron and 46% of the atoms' spin on one Al, it has 2 O at 1.68 to 1.81 Å, and one Si atom has moved 1.5 Å away from it. At a charge of −1, it has 2 O at 2.06 to 2.10 Å and 2 Si at 2.46 to 2.49 Å, and 2 O atoms have moved 0.7 to 0.8 Å away from it.", "Formation energy, not settled: 4.47 eV with the Fermi level in mid-gap (−6.64 eV at the valence-band top and 5.64 eV at the conduction-band bottom), under the conditions of growth that favour the defect most, with a chemical potential, counted from the element at 0 K, of −1.50 eV for Al, in equilibrium with elemental Si and solid Al₂SiO₅ from the Materials Project. Where the energy is below zero, the defect would form until it had moved the Fermi level.", "At a charge of +3 the defect can capture an electron from the conduction-band bottom, which frees 4.00 eV. Its luminescence isn't settled, since its levels aren't, so these numbers are only for information. The atoms then move, by 7.0 amu^½ Å in mass-weighted distance, and give 1.42 eV to phonons, so the emission peaks at 2.58 eV. Of that relaxation, 0.36 eV is the correction for the cell's size, mostly for the ions' polarisation beyond it. The motion and its forces are only those within the cell. By the forces that set off that motion, the phonons' mean energy is 45 meV, and so the Huang–Rhys factor is 32. That makes the band 0.59 eV wide at half its height in the cold, and 0.71 eV at 300 K. The two states' parabolas cross 1.2 eV up, which is the classical barrier to capture without light. Any error in HSE06's gap passes into these energies. This capture is at the level (+3/+2), 3.78 eV above the valence-band top and 4.00 eV below the conduction-band bottom. That isn't among the levels above, since the state at a charge of +2 misses being stable by 0.17 eV where it comes nearest. In that state, with one unpaired electron and 52% of the atoms' spin on one Al, it has 4 O at 1.93 to 2.09 Å.", "At a charge of −1 and −3 at least one starting structure didn't settle, or rearranged the whole cell, and is left out.", "These further numbers aren't settled. States at a charge of −1 and −3 aren't counted, since the whole cell rearranged. If they are counted, then by r²SCAN's own states, at +3, +2, +1, 0, −1, −2 and −3, (+1/−1) lies 2.21 eV below the conduction-band bottom, and the uncounted state at a charge of −3 misses being stable by 1.46 eV.", "No functional gave this defect settled charges or levels, so there are none to compare. The defect wasn't calculated in DD-RSH-CAM.", "Across a series of dopants between the atoms in this crystal, r²SCAN and HSE06 agree on the trend of the levels that both give as values. Among 7 dopants, 26 pairs of those levels have the same charges and lie at least 5% of the gap apart in some functional, and both put 26 of these pairs in the same order. That leaves out any level that one of them doesn't settle, on which they may agree less. On whether a dopant can turn positive, negative, both or neither anywhere in the gap, they agree for 8 of the 8 whose stable charges both give. DD-RSH-CAM has too few of those levels to be compared."]}, "run_times": {"this_property": ["Our DFT code, r²SCAN single point (9 atoms, 5×5×5 k-mesh): 3 s on 4 vCPUs (AMD EPYC).", "Our DFT code, HSE06 single point with band energies (9 atoms, 4×4×4 k-mesh, bands at 3 k-points): 11 s on 16 vCPUs (AMD EPYC).", "Our DFT code, r²SCAN single point with band energies (9 atoms, 180 k-points, bands at 4 k-points): 4 s on 4 vCPUs (AMD EPYC).", "Our DFT code, r²SCAN DFPT Γ-point phonons, permittivity and Born charges with their ground state (9 atoms, 5×5×5 k-mesh, further k-points of its own for the field's response): 11 s on 16 vCPUs (AMD EPYC).", "pydefect, finite-size charge corrections, 35 runs: 1 to 2 s each on 4 vCPUs (AMD EPYC), summing to 67 s.", "Its runs, timed or not, include those on the perfect crystal, and any on an element, but not those behind its hull of competing phases."]}}